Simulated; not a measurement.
{"formula": "TlBiS2", "space_group": "R-3m", "property": "point defect", "of": {"defect": "Cr on Bi's site"}, "method": {"name": "HSE06 supercell at one k-point, with the atoms held where r²SCAN+rVV10 left them after a search in PBEsol, and corrected for its size", "program": "VASP 6.6.1, with our DFT code for the band gap and the permittivities, and pydefect 0.10.1 for the correction", "known_error": "Twelve levels of V to Ni in five semiconductors, none an oxide or halide, lay 0.2 eV too near the valence band on average and up to 0.75."}, "notes": ["Charges from +4 to −1 were calculated, in a supercell of 48 atoms whose images lie 11.3 Å apart. There, at one mean-value k-point, away from Γ, VASP relaxed 34 defect structures with PBEsol, and then, with r²SCAN+rVV10, the best at each charge that the defect held. A relaxation stops, often at its first step in the second functional, once it is predicted to gain under 4 meV more in the first or 8 meV in the second, and that gain is counted. One that runs out of steps may have up to 50 meV left. The size correction (after Kumagai and Oba) uses a static permittivity of 63 to 101 by axis.", "Only the nearest neighbours are listed, so longer bonds may be left out.", "The remaining notes are on the crystal's structure and ground state.", "The ground state's two gaps alone don't show whether spin–orbit coupling has inverted the bands.", "Without spin–orbit coupling, the gap in r²SCAN+rVV10 of a compound of Pb, Bi or Po can be far wider than the real one, as it is in PbTe and Bi₂Te₃.", "With spin–orbit coupling a gap in r²SCAN+rVV10 is usually too narrow, unless the bands are inverted, so it needn't be nearer the real one than the gap without."], "caution": "Some of these results are doubtful; see the notes after them.", "values": {"host_band_gap_eV": 0.83, "stable_charges": [0], "transition_levels": []}, "structure": {"cell": {"a": 4.095, "c": 22.098}, "sites": [["Tl", "3a", 0, 0, 0], ["Bi", "3b", 0, 0, 0.5], ["S", "6c", 0, 0, 0.2376]], "relaxed_in": "r²SCAN+rVV10", "starting_structure": "a measured one from the Crystallography Open Database"}, "ground_state": {"method": "r²SCAN+rVV10", "program": "our DFT code", "energy_above_hull_meV_per_atom": 0, "magnetic_order": "none"}, "notes_on_the_results": {"notes": ["VASP then ran HSE06 on three of the defect's structures and on the perfect cell, with the atoms held. Those are the states that were stable in r²SCAN or might become so, with any other spin that lay lowest in PBEsol but that neither of the two could hold, and the hybrid hasn't tested any other charge. The valence-band top is the perfect cell's highest level, moved by r²SCAN's step from its k-point to the true top, and the gap of 0.8 eV is HSE06's by our DFT code. These values leave out spin–orbit coupling, which narrows the ground state's gap by 0.52 eV.", "The defect is neutral at every Fermi level, with no level found in the gap. No positive state was found to be stable in the gap (though the crossing (+1/0) lies only 0.33 eV inside the valence band). No negative state was found to be stable in the gap (though the crossing (0/−1) lies only 0.02 eV inside the conduction band).", "Counting from the valence-band top, the study from r²SCAN+rVV10's energies, in the same gap, has no level in the gap.", "At a charge of 0, with three unpaired electrons and 90% of the atoms' spin on one Cr, it has 6 S at 2.50 Å, where Bi had 6 S at 2.84 Å.", "At a charge of −1 at least one starting structure didn't settle, or rearranged the whole cell, and is left out. Where Cr has a partly filled d or f shell, its levels are less sure, since its structures and spins come from semilocal functionals, and a hybrid too can misplace such a shell."]}, "run_times": {"this_property": ["Our DFT code, r²SCAN single point, 2 runs (4 atoms): 3 s (100 k-points) and 3 s (392 k-points) on 4 vCPUs (AMD EPYC).", "Our DFT code, r²SCAN single point with band energies, 2 runs (4 atoms, 256 k-points): 3 s (bands at 14 k-points) and 5 s (bands at 150 k-points) on 4 vCPUs (AMD EPYC).", "Our DFT code, HSE06 single point with band energies (4 atoms, 196 k-points, bands at 1 k-point): 44 s on 16 vCPUs (Intel Xeon).", "Our DFT code, r²SCAN single point with band energies (4 atoms, 196 k-points, bands at 4 k-points): 7 s on 4 vCPUs (Intel Xeon).", "Our DFT code, r²SCAN DFPT Γ-point phonons, permittivity and Born charges with their ground state (4 atoms, 392 k-points, further k-points of its own for the field's response): 30 s on 16 vCPUs (Intel Xeon).", "Our DFT code, r²SCAN DFPT Γ-point phonons with their ground state (4 atoms, 1,728 k-points): 38 s on 16 vCPUs (Intel Xeon).", "pydefect, finite-size charge corrections, 37 runs: 2 to 7 s each on 4 vCPUs, summing to 1.7 min.", "Its runs, timed or not, include those on the perfect crystal, and the semilocal search for the defect's structures."]}}